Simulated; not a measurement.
{"formula": "Ca2FeNi3As4", "space_group": "P-4m2", "property": "electric field gradients and quadrupole couplings", "method": {"name": "r²SCAN", "program": "our DFT code", "known_error": "In our tests on 74 crystals, none a known magnet or with a U, 83 quadrupole couplings lay typically 10% from the measured ones, but small ones can be far off, and in four salts with nearly degenerate d orbitals Fe's Mössbauer splittings were mostly 1.6 to 3 times too large."}, "notes": ["The gradients are for atoms at rest. Vzz is the tensor's principal value of largest size. A coupling is the size of eQVzz/h, for the isotope's tabulated quadrupole moment Q (Stone, IAEA, INDC(NDS)-0833, 2021). A site's number counts its element's sites in the structure's order.", "The gradients are those of the magnetic state, whose order, uneven filling of the orbitals or slight distortion can give a site a gradient or an asymmetry that the structure's symmetry forbids. Where it makes a site's atoms differ, the largest is given. An NQR line leaves out the hyperfine field of that order, which would split it.", "The remaining notes are on the crystal's structure and ground state.", "r²SCAN puts the magnetic metals Cr, Fe and Co too low in energy beside many of their compounds, so one that has been made can seem unstable, most of all where that element is among its competing phases.", "r²SCAN can give a metal moments that are too large, or that the real one lacks, and can choose the wrong order."], "caution": "Some of these results are doubtful; see the notes after them.", "values": {"sites": {"Ca": {"Vzz_1e21_V_per_m2": 0.46, "asymmetry": 0.05, "isotope": "43Ca", "quadrupole_coupling_size_MHz": 0.458, "highest_NQR_line_MHz": 0.098}, "Fe": {"Vzz_1e21_V_per_m2": -1.14, "asymmetry": 0.0}, "Ni1": {"Vzz_1e21_V_per_m2": -1.2, "asymmetry": 0.0, "isotope": "61Ni", "quadrupole_coupling_size_MHz": 4.71, "highest_NQR_line_MHz": 2.35}, "Ni2": {"Vzz_1e21_V_per_m2": -2.95, "asymmetry": 0.06, "isotope": "61Ni", "quadrupole_coupling_size_MHz": 11.6, "highest_NQR_line_MHz": 5.78}, "As1": {"Vzz_1e21_V_per_m2": -14.2, "asymmetry": 0.0, "Vzz_axis": "along c", "isotope": "75As", "quadrupole_coupling_size_MHz": 107, "highest_NQR_line_MHz": 53.5}, "As2": {"Vzz_1e21_V_per_m2": -14.6, "asymmetry": 0.0, "Vzz_axis": "along c", "isotope": "75As", "quadrupole_coupling_size_MHz": 110, "highest_NQR_line_MHz": 55.1}, "As3": {"Vzz_1e21_V_per_m2": 2.68, "asymmetry": 0.25, "Vzz_axis": "at right angles to c", "isotope": "75As", "quadrupole_coupling_size_MHz": 20.2, "highest_NQR_line_MHz": 10.2}}}, "structure": {"cell": {"a": 4.113, "c": 9.74}, "sites": [["Ca", "2g", 0, 0.5, 0.2554], ["Fe", "1a", 0, 0, 0], ["Ni", "1b", 0.5, 0.5, 0], ["Ni", "2g", 0, 0.5, 0.6199], ["As", "1c", 0.5, 0.5, 0.5], ["As", "1d", 0, 0, 0.5], ["As", "2g", 0, 0.5, 0.8643]], "relaxed_in": "r²SCAN", "starting_structure": "a calculated one from the Alexandria database"}, "ground_state": {"method": "r²SCAN", "program": "our DFT code", "energy_above_hull_meV_per_atom": 11, "magnetic_order": "antiferromagnetic"}, "notes_on_the_results": {"notes": ["By Löwdin's projections, As1's p orbital along the axis of Vzz holds 1.41 electrons, and the two across it 1.14 each on average; As2's p orbital along the axis of Vzz holds 1.41 electrons, and the two across it 1.14 each on average; As3's p orbital along the axis of Vzz holds 1.36 electrons, and the two across it 1.37 each on average. These counts move charge from anions to cations, so they compare only between sites with like neighbours, and to about 0.03 electron. In our tests such counts followed large changes of a gradient, but not always those of about 10%.", "The gradient at Ni1 and Ni2 is less sure than the known error says. In our repeats of gradients over 0.3 × 10²¹ V/m² that passed our other checks, our DFT code's and VASP's sizes differed by over a quarter at 17 of 48 sites of Ni and 12 of 44 of Ir, against 4% of all others.", "At Ca, Fe, Ni1 and Ni2, a coarser mesh of k-points may change the gradient by up to a quarter, or by 0.04 × 10²¹ V/m² where it is small."]}, "run_times": {"this_property": ["Our DFT code, r²SCAN single point with electric field gradients, 2 runs (20 atoms, spin-polarised): 1.7 min (288 k-points) and 2.6 min (576 k-points) on 16 vCPUs (AMD EPYC).", "Our DFT code, r²SCAN single point (20 atoms, 288 k-points, spin-polarised): 1.9 min on 16 vCPUs (AMD EPYC).", "Together these used 99 vCPU-minutes."]}}